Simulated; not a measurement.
{"formula": "RbCdTiCl6", "space_group": "Cc", "property": "band gap", "method": {"name": "HSE06, without phonons or spin–orbit coupling", "program": "dft", "known_error": "In our tests on 44 magnetic insulators of 3d metals, HSE06 missed the measured gap, mostly an edge of absorption, by 0.7 eV on average, and was usually too wide."}, "notes": ["Excitations within a partly filled d shell can absorb light far below this gap.", "Coordinates of k are in the reciprocal axes of the conventional cell.", "The remaining notes are on the crystal's structure and ground state.", "r²SCAN+U+rVV10 can choose the wrong magnetic order, or give one to a crystal that really has none.", "A U can give moments to a compound with one d electron that really has none, as it does the metal SrVO₃, and VO₂, whose ions really pair.", "With a U, an order of the d orbitals can distort a crystal far more than it really does."], "caution": "The crystal's structure or ground state is in some doubt; see the notes after the results.", "values": {"band_gap_eV": 2.73, "gap_type": "direct", "valence_top_at": "zone-boundary point k = (0, 1, 0)", "conduction_bottom_at": "zone-boundary point k = (0, 1, 0)", "least_direct_gap_eV": 2.73, "sizes_of_the_largest_moments_within_atomic_spheres_μB": {"Ti": 0.83}}, "structure": {"cell": {"a": 6.592, "b": 11.523, "c": 14.053, "beta": 90.46}, "sites": [["Rb", "4a", 0, 0.0007, 0], ["Cd", "4a", 0.005, 0.337, 0.7498], ["Ti", "4a", 0.0004, 0.3333, 0.2501], ["Cl", "4a", 0.1237, 0.4889, 0.1458], ["Cl", "4a", 0.1706, 0.1899, 0.1497], ["Cl", "4a", 0.2012, 0.1813, 0.6488], ["Cl", "4a", 0.3022, 0.3184, 0.3501], ["Cl", "4a", 0.3282, 0.3072, 0.8543], ["Cl", "4a", 0.3723, 0.012, 0.8511]], "relaxed_in": "r²SCAN+U+rVV10 (U = 1.4 eV on Ti)", "starting_structure": "a calculated one from the Alexandria database"}, "ground_state": {"method": "r²SCAN+U+rVV10", "program": "dft", "energy_above_hull_meV_per_atom": 29, "band_gap_eV": 1.75, "magnetic_order": "ferromagnetic", "kind_of_order_is_decided_in_this_method": false}, "notes_on_the_results": {"notes": ["Both edges belong to the majority spin.", "The remaining notes are on the crystal's structure and ground state.", "The crystal's structure is within 0.1 Å of space group C2/c.", "The crystal's relaxation began in space group P-31c with 18 atoms in the primitive cell, and didn't keep that symmetry.", "The magnetic order is undecided, since the lowest states are too close to rank with confidence.", "The gap depends on the order: in r²SCAN+U+rVV10 and on the same k-points, another state, with opposed spins and no net moment, has a gap that is 0.12 eV wider."]}, "run_times": {"this_property": ["HSE06 single point with band energies (18 atoms, 24 k-points, bands at 4 k-points, spin-polarised): 1.8 min on 32 vCPUs (Intel Xeon)."]}}